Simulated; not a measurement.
{"formula": "Pd5SnSe", "space_group": "P4/mmm", "property": "Bader charges", "method": {"name": "r²SCAN, with Bader's analysis of the density", "program": "our DFT code", "known_error": "In our tests on over 100 crystals, our DFT code's and VASP's mean charges of an element differed by 0.01 e in the median, and by about 0.3 e at most, in perchlorates, where our DFT code's match a calculation with all the electrons."}, "notes": ["Sites are numbered by element in the order of the structure's list, and are given only where an element's atoms differ by 0.05 e or more.", "A Bader charge is not an oxidation state: in a salt it's usually smaller, and in an alloy it also counts how the atoms share the space.", "Our own script averages the atoms' charges, and gives any maximum of the density on a bond between two like atoms of a non-metal or metalloid to those atoms.", "Electrons between the atoms, as in an electride, count as an atom's unless the density has a maximum there.", "The values leave out spin–orbit coupling."], "structure": {"cell": {"a": 4.091, "c": 6.983}, "sites": [["Pd", "1a", 0, 0, 0], ["Pd", "4i", 0, 0.5, 0.275], ["Sn", "1c", 0.5, 0.5, 0], ["Se", "1b", 0, 0, 0.5]], "relaxed_in": "r²SCAN", "starting_structure": "a calculated one from the Alexandria database"}, "values": {"mean_charges_e": {"Pd": -0.13, "Sn": 0.88, "Se": -0.22}, "charges_of_unlike_sites_e": {"Pd1": -0.24, "Pd2": -0.1}, "mean_basin_volumes_Å3": {"Pd": 16.8, "Sn": 15.7, "Se": 17.0}}, "ground_state": {"method": "r²SCAN", "program": "our DFT code", "energy_above_hull_meV_per_atom": 43, "magnetic_order": "none"}, "run_times": {"this_property": ["Our DFT code, r²SCAN single point with Bader charges (7 atoms, 720 k-points): 16 s on 4 vCPUs (AMD EPYC)."]}}